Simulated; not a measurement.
{"formula": "Tl2TiBr2Cl4", "space_group": "C2/m", "property": "relaxed structure and formation energy", "method": {"name": "r²SCAN+rVV10", "program": "our DFT code"}, "notes": ["The values with spin–orbit coupling rest on a further run, with no atom moved. All the others leave it out. In our tests on six compounds, our DFT code and VASP differed by 0.01 eV per atom on average in the coupling's effect on the formation energy.", "The hull is built from a list of measured and predicted phases of these elements, in the same method. Most of those were relaxed by a learned potential and then loosely by DFT, which in a few left the potential's cell as it was.", "In our tests the cohesive energies of 22 transition metals missed by 0.4 eV per atom on average, and a compound carries its elements' errors in proportion.", "Without spin–orbit coupling, which lowers free atoms of Tl, Pb, Bi and Po, the cohesive energy is too high.", "Our list of phases has no other structure of this formula, so none was compared.", "The gap of a halide in r²SCAN+rVV10 is typically 25 to 35% too narrow, by our tests."], "values": {"formation_energy_eV_per_atom": -1.52, "energy_above_hull_meV_per_atom": 2, "cohesive_energy_eV_per_atom": 3.5, "band_gap_eV": 1.85, "gap_is_direct": false, "least_direct_gap_eV": 2.05, "density_g_per_cm3": 5.2, "volume_Å3_per_atom": 26.89, "magnetic_order": "none", "formation_energy_with_spin_orbit_eV_per_atom": -1.477, "band_gap_with_spin_orbit_eV": 1.83, "least_direct_gap_with_spin_orbit_eV": 1.98, "dimensions_of_bonding": 3, "is_polar": false, "nearest_neighbours_Å": {"Ti–Cl": 2.33, "Ti–Br": 2.53, "Tl–Br": 3.41}, "neighbours": {"Tl": "4 Br (1 at 3.41, 2 at 3.45 and 1 at 3.49 Å) [TlBr₄ square]", "Ti": "4 Cl at 2.33 Å and 2 Br at 2.53 Å [TiCl₄Br₂ octahedron]", "Br": "1 Ti at 2.53 Å and 4 Tl (1 at 3.41, 2 at 3.45 and 1 at 3.49 Å)", "Cl": "1 Ti at 2.33 Å"}, "shortest_distances_of_other_pairs_Å": {"Tl–Cl": 3.46}, "lowest_mixture_of_other_formulas": [{"formula": "Tl2TiCl6", "space_group": "Fm-3m", "share_of_atoms": 0.5, "formation_energy_eV_per_atom": -1.675, "structure_is_from": "our own calculations"}, {"formula": "Tl2TiBr4Cl2", "space_group": "C2/m", "share_of_atoms": 0.5, "formation_energy_eV_per_atom": -1.369, "structure_is_from": "Alexandria"}], "energy_above_that_mixture_meV_per_atom": 2}, "structure": {"cell": {"a": 12.292, "b": 6.902, "c": 6.906, "beta": 124.3}, "sites": [["Tl", "4i", 0.2498, 0, 0.7565], ["Ti", "2a", 0, 0, 0], ["Br", "4i", 0.2488, 0, 0.2613], ["Cl", "8j", 0.0054, 0.2387, 0.7669]], "relaxed_in": "r²SCAN+rVV10", "before_relaxation": {"source": "a calculated one from the Alexandria database", "space_group": "C2/m", "cell": {"a": 12.684, "b": 7.088, "c": 7.266, "beta": 123.89}, "sites": [["Tl", "4i", 0.2506, 0, 0.7708], ["Ti", "2a", 0, 0, 0], ["Br", "4i", 0.2388, 0, 0.2941], ["Cl", "8j", 0.0286, 0.2341, 0.8024]]}}, "notes_on_the_results": {"notes": ["DFT reaches this structure both by itself and after a learned potential has taken the relaxation's first steps. No distortion of lower symmetry was looked for, except any that an order of spins or orbitals brings, so the crystal may be unstable against one.", "Through its 4 Br, Tl shares edges with 4 Tl, and corners with 4 Tl (Tl–Br–Tl 176 to 180°) and 4 Ti. Through its 2 Br and 4 Cl, Ti shares corners with 8 Tl.", "The formation energy is relative to hcp Tl, ω-Ti (lower in r²SCAN+rVV10 than its usual form), solid Br₂ and Cl₂ molecules.", "No moments survive from a start with parallel spins.", "The band gap is indirect, from the zone-boundary point k = (0.5, 0.5, −0.5) to Γ. The least direct gap lies at a point near k = (0.4, 0.4, −0.4). Here k is in the reciprocal axes of the conventional cell."], "on_the_method": {"known_error": "On compounds with a large volume per atom in our tests, it missed measured formation enthalpies by 0.06 eV per atom and volumes by 1.7% on average. Its competing phases and elements may have used any of our builds. Put on one zero, their energies agreed within 0.13 meV per atom in nine of ten, but about one magnetic run in fifty ended in another state."}}, "run_times": {"relaxation_and_ground_state": ["The learned potential PET-MAD, first guess at the structure, which DFT may not use (9 atoms): 18 s on 4 vCPUs (AMD EPYC).", "Our DFT code, r²SCAN+rVV10 single point, 3 runs (9 atoms): from 10 s (3×3×3 k-mesh) to 20 s (48 k-points, spin-polarised) on 4 vCPUs (Intel Xeon), summing to 50 s.", "Our DFT code, r²SCAN+rVV10 relaxation, 3 runs (9 atoms): from 4 s (48 k-points, 2 steps) to 10 s (162 k-points, 2 steps) on 16 vCPUs (Intel Xeon), summing to 24 s.", "Our DFT code, r²SCAN+rVV10 relaxation (9 atoms, 3×3×3 k-mesh, 6 steps): 15 s on 4 vCPUs (Intel Xeon).", "Our DFT code, r²SCAN+rVV10 single point with band energies (9 atoms, 48 k-points, bands at 89 k-points): 6 s on 16 vCPUs (Intel Xeon).", "Our DFT code, r²SCAN+rVV10 single point with band energies (9 atoms, 48 k-points, bands at 31 k-points): 8 s on 4 vCPUs (Intel Xeon).", "Our DFT code, r²SCAN+rVV10+SOC single point with band energies (9 atoms, 3×3×3 k-mesh, bands at 13 k-points): 7 s on 16 vCPUs (Intel Xeon).", "Together these used 16 vCPU-minutes."]}}